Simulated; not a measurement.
{"formula": "Ba4Nb2TeO12", "space_group": "R3m", "property": "electronic permittivity and Born charges", "method": {"name": "HSE06 perturbation theory, with the ions held, on the structure from r²SCAN", "program": "dft", "known_error": "In our tests of HSE06 on 19 crystals without moments, the electronic permittivity was typically 2% from the measured one, and at worst 35% too low."}, "notes": ["The indices and the reflectance, at normal incidence, hold well below the gap and above the vibrations, and the polarisability is by Clausius and Mossotti's relation. A single permittivity is a mean over directions, and the single index and the reflectance follow from the mean electronic permittivity. The principal indices are listed lowest first, and the birefringence is their spread.", "Tensors have x along a and y in the plane of a and b, and a Born tensor is that of the atom at its site's listed position, with a row for each direction of the field. An element's sites are numbered in the structure's order.", "The structure's stability wasn't tested in HSE06.", "The values leave out spin–orbit coupling.", "The remaining notes are on the crystal's structure and ground state.", "In a wide-gap oxide of Ti, V, Nb, Ta, Mo or W, the gap in r²SCAN is typically 0 to 15% below the measured edge of absorption, by our tests."], "structure": {"cell": {"a": 5.793, "c": 28.393}, "sites": [["Ba", "3a", 0, 0, 0], ["Ba", "3a", 0, 0, 0.1478], ["Ba", "3a", 0, 0, 0.4228], ["Ba", "3a", 0, 0, 0.576], ["Nb", "3a", 0, 0, 0.2854], ["Nb", "3a", 0, 0, 0.8642], ["Te", "3a", 0, 0, 0.7063], ["O", "9b", 0.161, 0.839, 0.7402], ["O", "9b", 0.1695, 0.8305, 0.5023], ["O", "9b", 0.1711, 0.8289, 0.9172], ["O", "9b", 0.1721, 0.8279, 0.3299]], "relaxed_in": "r²SCAN", "starting_structure": "a guess, made by putting other elements into another crystal's structure, and relaxing or resizing it with learned potentials"}, "values": {"electronic_permittivity": 4.13, "refractive_index": 2.03, "principal_refractive_indices": [1.957, 2.068, 2.068], "birefringence": 0.111, "reflectance_below_the_gap": 0.116, "electronic_polarisability_Å3_per_formula_unit": 33.5, "electronic_permittivity_tensor": [[4.27, 0, 0], [0, 4.27, 0], [0, 0, 3.83]], "born_charges_e": [{"site": "Ba1", "mean": 2.65, "tensor": [[2.88, 0, 0], [0, 2.88, 0], [0, 0, 2.18]]}, {"site": "Ba2", "mean": 3.01, "tensor": [[2.83, 0, 0], [0, 2.83, 0], [0, 0, 3.38]]}, {"site": "Ba3", "mean": 3.02, "tensor": [[2.95, 0, 0], [0, 2.95, 0], [0, 0, 3.16]]}, {"site": "Ba4", "mean": 2.74, "tensor": [[2.9, 0, 0], [0, 2.9, 0], [0, 0, 2.43]]}, {"site": "Nb1", "mean": 6.73, "tensor": [[7.39, 0, 0], [0, 7.39, 0], [0, 0, 5.4]]}, {"site": "Nb2", "mean": 5.65, "tensor": [[6.3, 0, 0], [0, 6.3, 0], [0, 0, 4.37]]}, {"site": "Te", "mean": 5.56, "tensor": [[5.74, 0, 0], [0, 5.74, 0], [0, 0, 5.19]]}, {"site": "O1", "mean": -2.11, "tensor": [[-2.23, 0.19, -0.24], [0.19, -2.0, 0.14], [-0.45, 0.26, -2.11]]}, {"site": "O2", "mean": -2.35, "tensor": [[-2.99, 0.78, -0.6], [0.78, -2.09, 0.34], [-0.58, 0.33, -1.97]]}, {"site": "O3", "mean": -2.69, "tensor": [[-3.5, 1.02, -1.38], [1.02, -2.31, 0.8], [-1.07, 0.62, -2.25]]}, {"site": "O4", "mean": -2.64, "tensor": [[-3.22, 0.79, -1.18], [0.79, -2.32, 0.68], [-1.01, 0.58, -2.38]]}]}, "ground_state": {"method": "r²SCAN", "program": "dft", "energy_above_hull_meV_per_atom": 1, "magnetic_order": "none"}, "run_times": {"this_property": ["HSE06 single point (19 atoms, 16 k-points): 13 s on 16 vCPUs (AMD EPYC).", "HSE06 DFPT permittivity and Born charges with their ground state (19 atoms, 16 k-points, further k-points of its own for the field's response): 58 s on 16 vCPUs (AMD EPYC).", "Together these used 19 vCPU-minutes."]}}